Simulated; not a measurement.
{"formula": "KWF5", "space_group": "C2/c", "property": "electric field gradients and quadrupole couplings", "method": {"name": "r²SCAN+U (U = 3 eV on W)", "program": "dft", "known_error": "In our tests on 74 crystals, none a known magnet or with a U, 83 quadrupole couplings lay typically 10% from the measured ones, but small ones can be far off, and in four salts with nearly degenerate d orbitals Fe's Mössbauer splittings were mostly 1.6 to 3 times too large."}, "notes": ["The gradients are for atoms at rest. Vzz is the tensor's principal value of largest size. A coupling is the size of eQVzz/h, for the isotope's tabulated quadrupole moment Q (Stone, IAEA, INDC(NDS)-0833, 2021). A site's number counts its element's sites in the structure's order.", "Spin–orbit coupling is left out, which can move the gradients at and beside W. In our tests it moved some heavy elements' by next to nothing, and Bi's in Bi₂Se₃ by over half.", "We haven't compared a gradient at W with measurement, so the known error doesn't cover it.", "The gradients are those of the magnetic state, whose order, uneven filling of the orbitals or slight distortion can give a site a gradient or an asymmetry that the structure's symmetry forbids. Where it makes a site's atoms differ, the largest is given. An NQR line leaves out the hyperfine field of that order, which would split it.", "The remaining notes are on the crystal's structure and ground state.", "The gap in r²SCAN+U may be too narrow, but a U on Mo or W can also open a gap in a crystal that is really a metal.", "The magnetic orders were compared without spin–orbit coupling, which is strong on W, and can change which is lowest.", "r²SCAN+U can choose the wrong magnetic order, or give one to a crystal that really has none."], "caution": "The crystal's structure or ground state is in some doubt; see the notes after the results.", "values": {"sites": {"K": {"Vzz_1e21_V_per_m2": -0.89, "asymmetry": 0.58, "Vzz_axis": "towards a neighbouring F", "isotope": "39K", "quadrupole_coupling_size_MHz": 1.3, "highest_NQR_line_MHz": 0.684}, "W": {"Vzz_1e21_V_per_m2": -8.81, "asymmetry": 0.22}, "F1": {"Vzz_1e21_V_per_m2": 13.7, "asymmetry": 0.27}, "F2": {"Vzz_1e21_V_per_m2": 7.83, "asymmetry": 0.44}, "F3": {"Vzz_1e21_V_per_m2": 7.59, "asymmetry": 0.7}}}, "structure": {"cell": {"a": 9.971, "b": 7.339, "c": 8.012, "beta": 115.18}, "sites": [["K", "4e", 0, 0.4647, 0.25], ["W", "4a", 0, 0, 0], ["F", "4e", 0, 0.0759, 0.25], ["F", "8f", 0.0108, 0.262, 0.9692], ["F", "8f", 0.2136, 0.0145, 0.6152]], "relaxed_in": "r²SCAN+U (U = 3 eV on W)", "starting_structure": "a calculated one from the Alexandria database"}, "ground_state": {"method": "r²SCAN+U", "program": "dft", "energy_above_hull_meV_per_atom": 16, "magnetic_order": "antiferromagnetic"}, "notes_on_the_results": {"notes": ["The remaining notes are on the crystal's structure and ground state.", "The lowest calculated mixture of competing phases rests on the fitted energy of W, with which that metal's compounds are usually off by 0.1 eV for each of its atoms, and seldom by over 0.3. Alloys and other metal-rich compounds of W are left out in r²SCAN+U, and one of them might lower the mixture.", "The electrons with a U may settle in several states, and this is the lowest that a search found in this cell."]}, "run_times": {"this_property": ["r²SCAN+U single point with electric field gradients (14 atoms, 144 k-points, spin-polarised): 31 s on 16 vCPUs (Intel Xeon)."]}}